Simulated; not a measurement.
{"formula": "Mg2AuInSe4", "space_group": "I-42m", "property": "second-order optical susceptibility", "method": {"name": "r²SCAN perturbation theory to third order, for the electrons at low frequency with the ions held, on the structure from r²SCAN+rVV10", "program": "The DFT code, with our own scripts for the figures over directions", "known_error": "In our tests on CdTe, ZnGeP₂, GaAs and ZnO, whose gaps in r²SCAN are under 1.5 eV, the largest entries were 1.2, 1.2, 1.35 and 3.2 times those measured with infrared light (ZnO's by Zu et al., arXiv:2304.14532), and a smaller entry was far rougher."}, "notes": ["The response has local fields but no excitons, and keeps r²SCAN's own gap, which is about 1.1 eV on its k-mesh, though a mesh can miss the band edges.", "d is half of χ⁽²⁾, in Voigt's notation with x, y and z along a, b and c. Symmetry, and Kleinman's at low frequency, gives the entries that aren't listed, and all change sign in the inverted crystal.", "A powder's d is Kurtz and Perry's root mean square over orientations, which ignores phase matching. The largest d is a size, without its sign.", "A direction in square brackets is a lattice vector's.", "The values leave out spin–orbit coupling."], "caution": "Some of these results are doubtful; see the notes after them.", "structure": {"cell": {"a": 6.027, "c": 11.69}, "sites": [["Mg", "4d", 0, 0.5, 0.25], ["Au", "2a", 0, 0, 0], ["In", "2b", 0, 0, 0.5], ["Se", "8i", 0.2478, 0.2478, 0.3719]], "relaxed_in": "r²SCAN+rVV10", "starting_structure": "a calculated one from the Alexandria database"}, "values": {"powder_d_pm_per_V": 3.82, "largest_d_with_pump_and_harmonic_polarised_alike_pm_per_V": 5.22, "light_polarised_for_that_d": "along [221]", "d_pm_per_V": {"d14": -4.52}, "refractive_indices_for_light_polarised": {"across c": 2.616, "along c": 2.491}, "miller_ratio_pm_per_V": 0.021}, "ground_state": {"method": "r²SCAN+rVV10", "program": "dft", "energy_above_hull_meV_per_atom": 84, "magnetic_order": "none"}, "notes_on_the_results": {"notes": ["Miller's ratio is the powder's d over the cube of the mean linear susceptibility. The run bounds its own numerical error at 0.01 pm/V in an entry of d.", "A polar vibration, at 13i cm⁻¹, is too near zero to tell whether the crystal would distort.", "The remaining notes are on the crystal's structure and ground state.", "At its size, the gap in r²SCAN+rVV10 is typically 20 to 40% too narrow, by our tests, and can be under half the real one."]}, "run_times": {"this_property": ["r²SCAN DFPT Raman tensors and χ⁽²⁾ with their ground state (8 atoms, 4×4×4 k-mesh, 8×8×8 k-mesh for the density and further k-points of its own for the field's response): 3.7 min on 16 vCPUs (AMD EPYC)."]}}